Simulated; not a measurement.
{"formula": "RhHg2", "space_group": "P4/mmm", "property": "relaxed structure and formation energy", "method": {"name": "r²SCAN", "program": "our DFT code", "known_error": "On alloys and other crystals with few anions or none in our tests, it missed measured formation enthalpies by 0.05 eV per atom and volumes by 1.5% on average. Its competing phases and elements may have used one too. Put on one zero, their energies agreed within 0.13 meV per atom in nine of ten, but about one magnetic run in fifty ended in another state."}, "notes": ["A learned potential took the relaxation's first steps, and DFT finished it. No distortion of lower symmetry was looked for, except any that an order of spins or orbitals brings, so the crystal may be unstable against one.", "The values with spin–orbit coupling rest on a further run, with no atom moved. All the others leave it out. In our tests on six compounds, our DFT code and VASP differed by 0.01 eV per atom on average in the coupling's effect on the formation energy.", "The hull is built from a list of measured and predicted phases of these elements, in the same method. Most of those were relaxed by a learned potential and then loosely by DFT, which in a few left the potential's cell as it was.", "In our tests the cohesive energies of 22 transition metals missed by 0.4 eV per atom on average, and a compound carries its elements' errors in proportion.", "The states at the Fermi level are averaged over about 0.1 eV.", "The formation energy is relative to fcc Rh and solid Hg.", "Our list of phases has no other structure of this formula, so none was compared."], "values": {"formation_energy_eV_per_atom": -0.053, "energy_above_hull_meV_per_atom": 9, "cohesive_energy_eV_per_atom": 2.18, "band_gap_eV": 0.0, "states_at_fermi_level_per_eV_per_atom": 0.31, "unenhanced_sommerfeld_coefficient_mJ_per_K2_per_mol_of_atoms": 0.72, "density_g_per_cm3": 13.14, "volume_Å3_per_atom": 21.24, "magnetic_order": "none", "formation_energy_with_spin_orbit_eV_per_atom": -0.092, "band_gap_with_spin_orbit_eV": 0.0, "states_at_fermi_level_with_spin_orbit_per_eV_per_atom": 0.32, "dimensions_of_bonding": 3, "is_polar": false, "nearest_neighbours_Å": {"Rh–Hg": 2.75}, "neighbours": {"Rh": "8 Hg at 2.75 Å and 2 Rh at 3.03 Å", "Hg": "4 Rh at 2.75 Å and 6 Hg (2 at 3.03 and 4 at 3.24 Å)"}, "lowest_mixture_of_other_formulas": [{"formula": "RhHg4", "space_group": "Im-3m", "share_of_atoms": 0.833, "formation_energy_eV_per_atom": -0.075, "structure_is_from": "OQMD"}, {"formula": "Rh", "share_of_atoms": 0.167}], "energy_above_that_mixture_meV_per_atom": 9}, "measured": ["Measured at an unlisted temperature: a = 4.551 Å and c = 2.998 Å (Monatshefte für Chemie 98, 505, 1967; COD 1527352). The relaxed volume is 2.6% larger.", "Measured: formation enthalpy -13.6 kcal/mol (vapour pressure).", "Measured: formation enthalpy -13.6 kcal/mol, or -0.197 eV/atom (vapour pressure).", "Measured: volume 20.70 Å³/atom (diffraction)."], "structure": {"cell": {"a": 4.585, "c": 3.03}, "sites": [["Rh", "1a", 0, 0, 0], ["Hg", "2e", 0, 0.5, 0.5]], "relaxed_in": "r²SCAN", "before_relaxation": {"source": "a measured one from the Crystallography Open Database", "space_group": "P4/mmm", "cell": {"a": 4.551, "c": 2.998}, "sites": [["Rh", "1a", 0, 0, 0], ["Hg", "2e", 0, 0.5, 0.5]]}}, "notes_on_the_results": {"notes": ["The relaxed crystal is itself among the listed phases, one from the Materials Project, and the Materials Project or the COD lists a sample in its space group.", "No lower state came from starting with parallel spins."]}, "run_times": {"relaxation_and_ground_state": ["Our DFT code, r²SCAN single point, 4 runs (3 atoms): from 5 s (504 k-points, light settings) to 8 s (504 k-points, spin-polarised, light settings) on 4 vCPUs (AMD EPYC), summing to 27 s.", "Our DFT code, r²SCAN relaxation (3 atoms, 588 k-points, 4 steps): 9 s on 4 vCPUs (AMD EPYC).", "Our DFT code, r²SCAN relaxation (3 atoms, 3,200 k-points, 4 steps): 11 s on 16 vCPUs (AMD EPYC).", "Our DFT code, r²SCAN single point with band energies (3 atoms, 648 k-points, bands at 301 k-points): 10 s on 4 vCPUs (AMD EPYC).", "Our DFT code, r²SCAN single point with density of states (3 atoms, 2,662 k-points): 18 s on 4 vCPUs (AMD EPYC).", "Our DFT code, r²SCAN+SOC single point with density of states (3 atoms, 2,662 k-points): 11 s on 16 vCPUs (AMD EPYC).", "Together these used 10 vCPU-minutes."]}}